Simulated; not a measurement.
{"series": "Capture at the levels of Al_Si–Be_Si in 4H-SiC", "what_changes": "the charge", "about": "These values are gathered from the members' own records, and the series may have further members that aren't given here. A pair of members is compared in the methods that have both. The methods disagree on it if two put it in opposite orders, each by more than any stated margin, and it's otherwise too close to tell if one is within that margin. Signs are counted likewise. A percentage is null where the mean size is within the margin. Agreement between methods doesn't show that they're right.", "quantities": [{"quantity": "the level above the valence band, in eV", "methods_and_checks": ["DFT, in supercells of 120 to 224 sites, with the screened hybrid HSE06, r²SCAN with 1/ε∞ of exact exchange (DD-r²SCAN), the middle-range hybrid HISS and plain r²SCAN. Each has its own band edges and its own curves, along the line between the two charges' minima. A small v is a vacancy. HSE06's levels passed their lab check, missing 55 measured ones, mostly in Si, Ge and GaN, by 0.13 eV on average (10% of the gap), while HISS's and r²SCAN's failed it. HSE06's differences within a host missed by 0.14 eV, nearly their own mean size, its only three in oxides were about 0.4 eV too shallow, and no gate oxide or silicon nitride was checked."], "members": [{"member": "(0/-1)", "note": "It lies on the hexagonal site of Si and the hexagonal site of Si. Its own record has further notes.", "HSE06": 0.28, "DD-r²SCAN": 0.39, "HISS": 0.45}, {"member": "(-2/-3)", "note": "It lies on the hexagonal site of Si and the quasi-cubic site of Si. Its own record has further notes.", "HSE06": 1.69, "DD-r²SCAN": 1.87, "HISS": 2.05, "r²SCAN": 1.36}], "agreement": {"margin": 0.03, "all methods": {"on_each_member's_sign": {"agree": 2, "disagree": 0}, "on_each_pair's_order": {"disagree": 0}}, "DD-r²SCAN against HSE06": {"on_each_member's_sign": {"agree": 2, "disagree": 0}, "on_each_pair's_order": {"disagree": 0}, "mean_difference": 0.145, "mean_absolute_difference_as_percent_of_the_mean_size": 14.7, "mean_absolute_difference_in_changes_between_members_as_percent_of_their_mean_size": 5.0}, "HISS against HSE06": {"on_each_member's_sign": {"agree": 2, "disagree": 0}, "on_each_pair's_order": {"disagree": 0}, "mean_difference": 0.265, "mean_absolute_difference_as_percent_of_the_mean_size": 26.9, "mean_absolute_difference_in_changes_between_members_as_percent_of_their_mean_size": 13.5}}}, {"quantity": "the mean of the two charges' relaxation energies, in eV", "methods_and_checks": ["DFT, in supercells of 120 to 224 sites, with the screened hybrid HSE06, r²SCAN with 1/ε∞ of exact exchange (DD-r²SCAN), the middle-range hybrid HISS and plain r²SCAN. Each has its own band edges and its own curves, along the line between the two charges' minima. A small v is a vacancy. These missed their lab check: 20 in HSE06, mostly in GaN, were too large by 0.17 eV on average (53% of their mean), as an offset and not a factor, though changes within a host were good to 28%."], "members": [{"member": "(0/-1)", "note": "It lies on the hexagonal site of Si and the hexagonal site of Si. Its own record has further notes. HSE06's, DD-r²SCAN's and HISS's rest on an extended curve. In HSE06, DD-r²SCAN and HISS Al_Si–Be_Si(-1) changes its electronic state on the way to the conduction band, probably as its remaining hole hops to the carrier's atom.", "HSE06": 0.3, "DD-r²SCAN": 0.32}, {"member": "(-2/-3)", "note": "It lies on the hexagonal site of Si and the quasi-cubic site of Si. Its own record has further notes.", "HSE06": 0.58, "DD-r²SCAN": 0.63, "HISS": 0.76, "r²SCAN": 0.47}]}]}